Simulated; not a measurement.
{"formula": "Ba3FeO5", "space_group": "Pnma", "property": "altermagnetism and spin splitting", "method": {"name": "r²SCAN+U (U = 2.5 eV on Fe)", "program": "dft", "known_error": "Its classing of a given order agreed with a second analysis for all 137 antiferromagnets in our tests, so it is as sure as the calculated order and structure."}, "notes": ["These values belong to the calculated collinear order, which may well not be the real one, and another order would have others.", "In the calculated order, spins are opposed in half of the Fe–Fe pairs at 5.27 Å and in all at 5.44 Å. The real crystal's pattern can be another.", "The remaining notes are on the crystal's structure and ground state.", "Another structure of this formula, one from our own calculations in space group I422, lies 15 meV per atom below the crystal.", "A real form can lie above another if it is made at high pressure or temperature. DFT can also misrank two forms, as r²SCAN puts rutile above anatase, and hcp Co above bcc.", "In our tests on oxides, the gap in r²SCAN with a U missed measured ones by 0.5 eV on average, and was about as often too wide as too narrow.", "r²SCAN+U can choose the wrong magnetic order, or give one to a crystal that really has none."], "values": {"is_altermagnet": false, "largest_spin_moment_within_a_sphere_μB": 3.01, "best_other_order_less_best_altermagnet_meV_per_magnetic_atom": -3.3}, "structure": {"cell": {"a": 10.432, "b": 8.344, "c": 7.264}, "sites": [["Ba", "4c", 0.0276, 0.25, 0.1235], ["Ba", "8d", 0.1822, 0.0266, 0.5762], ["Fe", "4c", 0.407, 0.25, 0.8007], ["O", "4c", 0.0032, 0.25, 0.4974], ["O", "4c", 0.2341, 0.25, 0.84], ["O", "4c", 0.2824, 0.25, 0.3387], ["O", "8d", 0.0644, 0.5546, 0.2137]], "relaxed_in": "r²SCAN+U (U = 2.5 eV on Fe)", "starting_structure": "a measured one from the Crystallography Open Database"}, "ground_state": {"method": "r²SCAN+U", "program": "dft", "energy_above_hull_meV_per_atom": 22, "magnetic_order": "antiferromagnetic"}, "notes_on_the_results": {"notes": ["It isn't an altermagnet, since a translation takes one spin's atoms to the other's, which makes the two spins' bands the same at every k-point. Of the orders that were searched, the best altermagnet lies 3.3 meV per Fe higher. That compares the best order of each sort on the structure and k-points of the search's rougher runs, and so leaves out what each gains by relaxing."]}}